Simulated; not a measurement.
{"formula": "Sr2CaAg3Sn4", "space_group": "P-4m2", "property": "plasma frequency and Fermi velocity", "method": {"name": "r²SCAN", "program": "The DFT code and BoltzTraP2 26.3.1", "known_error": "In our tests on 28 metals, its plasma frequencies missed the measured ones by 13% in the median and were mostly too high, most of all in the magnets Fe and FeSn, at 1.7 and 2.6 times the measured."}, "notes": ["BoltzTraP2 interpolated the bands from 1245 irreducible k-points. The sums over the Fermi surface are at 300 K, without spin–orbit coupling. The plasma frequency is Drude's, unscreened. All electrons are taken to have one mean free path λ, which isn't calculated. Correlations that make electrons heavier are left out."], "values": {"plasma_frequency_eV": 3.96, "rms_fermi_velocity_1e5_m_per_s": 5.99, "resistivity_times_mean_free_path_1e-16_ohm_m2": 19.8, "lowest_plasma_frequency_eV": 1.34, "highest_plasma_frequency_eV": 4.76, "resistivity_times_mean_free_path_along_best_axis_1e-16_ohm_m2": 13.8, "resistivity_times_mean_free_path_along_worst_axis_1e-16_ohm_m2": 155}, "structure": {"cell": {"a": 4.573, "c": 13.084}, "sites": [["Sr", "2g", 0, 0.5, 0.2684], ["Ca", "1a", 0, 0, 0], ["Ag", "1b", 0.5, 0.5, 0], ["Ag", "2g", 0, 0.5, 0.635], ["Sn", "1c", 0.5, 0.5, 0.5], ["Sn", "1d", 0, 0, 0.5], ["Sn", "2g", 0, 0.5, 0.8438]], "relaxed_in": "r²SCAN", "starting_structure": "a calculated one from the Alexandria database"}, "ground_state": {"method": "r²SCAN", "program": "dft", "energy_above_hull_meV_per_atom": 103, "magnetic_order": "none"}, "notes_on_the_results": {"notes": ["The plasma frequency is 4.76 eV in the ab plane and 1.34 along c, with a root mean square of 3.96. On their own k-mesh, these sums have 0.46 states per eV and atom at the Fermi level.", "The resistivity times λ is 13.8 × 10⁻¹⁶ Ω m² in the ab plane and 155 along c, with a harmonic mean of 19.8."]}, "run_times": {"this_property": ["r²SCAN single point with band energies (10 atoms, 243 k-points, bands at 40 k-points): 48 s on 4 vCPUs (Intel Xeon).", "r²SCAN single point with band energies, 8 runs (10 atoms, 243 k-points): from 21 s (bands at 90 k-points) to 1.7 min (bands at 1,245 k-points) on 16 vCPUs (Intel Xeon), summing to 7.7 min.", "BoltzTraP2, band interpolation and Boltzmann transport, 5 runs (10 atoms, 6 bands): from 6 s (40 irreducible k-points) to 18 s (1,245 irreducible k-points) on 4 vCPUs (AMD EPYC), summing to 49 s.", "Together these used 2.2 vCPU-hours."]}}